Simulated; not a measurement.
{"formula": "AgAs2O6", "space_group": "C2/m", "property": "altermagnetism and spin splitting", "method": {"name": "r²SCAN", "program": "dft", "known_error": "Its classing of a given order agreed with a second analysis for all 137 antiferromagnets in our tests, so it is as sure as the calculated order and structure."}, "notes": ["These values belong to the calculated collinear order, which may well not be the real one, and another order would have others.", "The remaining notes are on the crystal's structure and ground state.", "r²SCAN can choose the wrong magnetic order, or give one to a crystal that really has none."], "caution": "The crystal's structure or ground state is in some doubt; see the notes after the results.", "values": {"is_altermagnet": false, "largest_spin_moment_within_a_sphere_μB": 0.46}, "structure": {"cell": {"a": 4.834, "b": 8.463, "c": 4.86, "beta": 95.47}, "sites": [["Ag", "2a", 0, 0, 0], ["As", "4h", 0, 0.3299, 0.5], ["O", "4i", 0.3567, 0, 0.2917], ["O", "8j", 0.2088, 0.1877, 0.7113]], "relaxed_in": "r²SCAN", "starting_structure": "a calculated one, made by putting other elements into a structure from the Materials Project or the Crystallography Open Database and relaxing it with the learned potential PET-OMat"}, "ground_state": {"method": "r²SCAN", "program": "dft", "energy_above_hull_meV_per_atom": 7, "magnetic_order": "antiferromagnetic", "kind_of_order_is_decided_in_this_method": false}, "notes_on_the_results": {"notes": ["In the calculated order, spins are parallel out to 4.83 Å, and opposed in all of the Ag–Ag pairs at 4.87 Å and in all at 6.52 Å. The real crystal's pattern can be another.", "It isn't an altermagnet, since a translation takes one spin's atoms to the other's, which makes the two spins' bands the same at every k-point. None of the orders that were searched is one.", "The remaining notes are on the crystal's structure and ground state.", "The crystal's relaxation began in space group P-31m with 9 atoms in the primitive cell, and didn't keep that symmetry.", "The crystal lies 7 meV per atom above another structure of this formula, one from our own calculations in space group C2/c.", "The magnetic order is undecided, since the states that were compared may fill their orbitals differently.", "Against the structure on which the magnetic orders were first compared, the lowest one's relaxation strains the crystal by up to 5.0% and shifts atoms by up to 0.10 Å.", "Without a U, the gap in r²SCAN of a compound with moments on an open d shell can be several times too narrow."]}}